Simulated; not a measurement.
{"formula": "C6H6N4NiS2", "space_group": "P2_12_12_1", "property": "refractive index and optical absorption", "method": {"name": "r²SCAN+rVV10 by independent particles, moved to HSE06's gap, without excitons, local fields, phonons or spin–orbit coupling", "program": "dft", "known_error": "We have no test on magnets, and in our tests on 54 other crystals with direct gaps over 1.2 eV, it missed the refractive index measured below the gap by 3% on average."}, "notes": ["In a magnet one shift for all transitions is crude, and those within an ion's own shell, which colour many such crystals, are missing.", "HSE06 can open a false gap in a magnetic chalcogenide, pnictide or intermetallic compound of V, Cr, Fe, Co or Ni that is really a metal, or make a real gap far too wide: in one of our tests three times the measured one.", "The onsets share the error of HSE06's gap. In our tests on 44 magnetic insulators of 3d metals, HSE06 missed the measured gap, mostly an edge of absorption, by 0.7 eV on average, and was usually too wide.", "The remaining notes are on the crystal's structure and ground state.", "Without a U, the gap in r²SCAN+rVV10 of a compound with moments on an open d shell can be several times too narrow.", "r²SCAN+rVV10 can choose the wrong magnetic order, or give one to a crystal that really has none."], "caution": "The crystal's structure or ground state is in some doubt; see the notes after the results.", "values": {"refractive_index_at_long_wavelengths": 1.8, "electronic_permittivity": 3.24, "refractive_index_at_589_nm": 1.84, "refractive_index_at_589_nm_by_polarisation": {"along a": 1.89, "along b": 1.88, "along c": 1.75}, "birefringence_at_long_wavelengths": 0.145, "birefringence_at_589_nm": 0.137, "abbe_number": 26, "onset_of_direct_absorption_at_1_per_μm_eV": 4.09, "onset_above_band_gap_eV": 0.26, "onset_of_direct_absorption_at_10_per_μm_eV": 4.18, "direct_absorption_at_589_nm_per_μm": 0, "efficiency_of_an_ideal_solar_cell_0.5_μm_thick_by_direct_absorption_percent": 0.0}, "structure": {"cell": {"a": 8.855, "b": 8.934, "c": 11.81}, "sites": [["Ni", "4a", 0.102, 0.1624, 0.1274], ["C", "4a", 0.0439, 0.3413, 0.3559], ["C", "4a", 0.0674, 0.5685, 0.8759], ["C", "4a", 0.0772, 0.9948, 0.629], ["C", "4a", 0.194, 0.3627, 0.6317], ["C", "4a", 0.2225, 0.8035, 0.3937], ["C", "4a", 0.248, 0.487, 0.1243], ["N", "4a", 0.0017, 0.9632, 0.1332], ["N", "4a", 0.0981, 0.7643, 0.3787], ["N", "4a", 0.1938, 0.9387, 0.6328], ["N", "4a", 0.2042, 0.366, 0.1208], ["H", "4a", 0.0694, 0.642, 0.9498], ["H", "4a", 0.0852, 0.6352, 0.7996], ["H", "4a", 0.0743, 0.3676, 0.654], ["H", "4a", 0.1573, 0.4855, 0.8839], ["H", "4a", 0.2055, 0.3053, 0.5504], ["H", "4a", 0.2573, 0.3011, 0.6959], ["S", "4a", 0.1089, 0.1711, 0.3416], ["S", "4a", 0.1025, 0.147, 0.9154]], "relaxed_in": "r²SCAN+rVV10", "starting_structure": "a measured one from the Crystallography Open Database"}, "ground_state": {"method": "r²SCAN+rVV10", "program": "dft", "energy_above_hull_meV_per_atom": 266, "magnetic_order": "ferromagnetic"}, "notes_on_the_results": {"notes": ["Every transition is moved up by 1.60 eV, which makes the least direct gap 3.92 eV, as in HSE06. The band gap in HSE06 is 3.83 eV, and without a phonon or the flip of a spin nothing is absorbed between the two.", "The transition across r²SCAN+rVV10's least direct gap, at Γ, is forbidden or nearly so: its Kane energy 2|p|²/m is under 0.01 eV. The first transition at that point whose mean Kane energy is 1 eV or more lies 0.59 eV higher.", "Some polarisation reaches 1 per μm at 3.96 eV, and at 4.16 eV all of them do, a spread of 0.20 eV. By axis, it is first reached at 4.15 eV along a, 4.16 eV along b and 3.96 eV along c. In between, the strongest absorption falls back to 1.1 per μm, at 4.07 eV.", "Up to 11 eV, the mean ε₂, smoothed by 0.1 eV, has peaks of 1.7 at 4.4 eV, 0.58 at 5.4 eV, 5.2 at 7.4 eV and 4.9 at 9.8 eV.", "The remaining notes are on the crystal's structure and ground state.", "Its volume ends 6% smaller than in the measured structure from which it began."]}, "run_times": {"this_property": ["HSE06 single point with band energies (76 atoms, 8 k-points, bands at 6 k-points, spin-polarised): 2.1 min on 32 vCPUs (AMD EPYC).", "r²SCAN+rVV10 single point with independent-particle optics (76 atoms, 64 k-points, 392 bands, k·p interpolation between the k-points, spin-polarised): 6.3 min on 16 vCPUs (AMD EPYC).", "r²SCAN+rVV10 single point with independent-particle optics (76 atoms, 64 k-points, 1 k-point for the optics, 123 empty bands, spin-polarised): 6.5 min on 16 vCPUs (AMD EPYC).", "Together these used 4.5 vCPU-hours."]}}